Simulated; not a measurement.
{"formula": "CoIr", "space_group": "Pnma", "property": "magnetic ground state among collinear orders", "method": {"name": "r²SCAN", "program": "dft", "known_error": "On metals of V to Ni other than oxides and halides in our tests, it told rightly whether a magnet has a net moment or is an antiferromagnet in 82 of 96, made strong magnets' net moments 14% too large on average, and gave moments to 13 of 22 that have no magnetic order. Its competing phases and elements may have used one too. Put on one zero, their energies agreed within 0.13 meV per atom in nine of ten, but about one magnetic run in fifty ended in another state."}, "notes": ["The moments are spins alone, and a site's is that within a sphere whose radius is about 0.4 of its atom's shortest bond.", "The values with spin–orbit coupling rest on a further run, with no atom moved and the spins started along c. All the others leave it out.", "The polarisation is averaged over about 0.1 eV.", "Moments that are too large can reverse the polarisation's sign, as they do in iron.", "r²SCAN puts the magnetic metals Cr, Fe and Co too low in energy beside many of their compounds, so one that has been made can seem unstable, most of all where that element is among its competing phases.", "In our tests r²SCAN made most magnetic metals' net moments too large, a few by over half. A weak moment can be several times too large, and even a large one may not be real."], "caution": "Some of these results are doubtful; see the notes after them.", "values": {"magnetic_order": "ferromagnetic", "kind_of_order_is_decided_in_this_method": true, "net_moment_μB_per_formula_unit": 2.09, "magnetisation_T": 0.96, "site_moments_μB": {"Co": 1.92, "Ir": 0.31}, "spin_polarisation_at_fermi_level_percent": 2, "with_spin_orbit": {"sizes_of_spin_moments_μB": {"Co": 1.9, "Ir": 0.29}, "net_spin_moment_μB_per_formula_unit": 2.05}, "without_it_on_the_same_k_points": {"sizes_of_spin_moments_μB": {"Co": 1.91, "Ir": 0.29}, "net_spin_moment_μB_per_formula_unit": 2.06}, "list_of_orders": [{"order": "parallel spins", "energy_meV_per_magnetic_atom": 0}, {"order": "spins opposed in none of the Co–Co pairs at 2.59 Å, half at 2.63 Å and 5/6 at 4.56 Å", "energy_meV_per_magnetic_atom": 81}, {"order": "spins opposed in half of the Co–Co pairs at 2.59 Å, none at 2.63 Å and half at 4.56 Å", "energy_meV_per_magnetic_atom": 82}, {"order": "spins opposed in half of the Co–Co pairs at 2.59 Å, none at 2.63 Å and 1/6 at 4.56 Å", "energy_meV_per_magnetic_atom": 99}, {"order": "spins opposed in all of the Co–Co pairs at 2.59 Å, half at 2.63 Å and half at 4.56 Å", "energy_meV_per_magnetic_atom": 141}]}, "structure": {"cell": {"a": 4.556, "b": 4.218, "c": 5.258}, "sites": [["Co", "4c", 0.0796, 0.25, 0.1247], ["Ir", "4c", 0.0858, 0.25, 0.6265]], "relaxed_in": "r²SCAN", "starting_structure": "a calculated one from the Alexandria database"}, "ground_state": {"method": "r²SCAN", "program": "dft", "energy_above_hull_meV_per_atom": 49}, "notes_on_the_results": {"notes": ["By their coarse meshes of k-points, the list's energies can be several meV off.", "Another structure of this formula, one from the Materials Project in space group P-6m2, lies 38 meV per atom below the crystal.", "This is the lowest state found from 14 collinear starts. The list's distances and energies, per Co, are from rougher runs with fewer k-points, on the structure relaxed from parallel spins. With the two compared states relaxed and with the full k-points, the best other state lies 68 meV per Co higher. The list leaves out further states, from +103 up."]}}